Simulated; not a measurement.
{"formula": "MoMn2B4", "space_group": "Immm", "property": "phonon-limited electrical resistivity", "method": {"name": "Harmonic phonons and their coupling to each spin's electrons by linear response in PBEsol, without spin–orbit coupling, and then the Boltzmann equation with the spins held in the ground state's order, whose result our own script scales to the converged plasma energies", "program": "dft", "known_error": "It leaves out magnons and disorder of the spins, and in our tests it gave 0.24 to 0.79 times the measured resistivities of seven magnets that are ordered at 300 K, and Fe's current a polarisation of 21%, against 77% measured in a film (arXiv:2412.20531)."}, "notes": ["The mesh of phonons stands for a supercell 12 Å wide.", "The resistivity that is given without an axis is the inverse of the conductivity's mean over directions, any mean free path is a mean too, and each plasma energy a root mean square.", "Magnons and disorder of the spins are left out. They add to the resistivity and mix the two spins' currents, the more so the nearer the ordering temperature is, which isn't calculated here.", "A magnet's phonons are interpolated plainly, with no correction from the mesh for the Fermi surface, which can put λ a fifth or more off.", "These numbers are for spins that are held in order, which can itself make directions differ. If the real crystal orders only below 300 K, or not at all, then at 300 K its current isn't polarised, and any disordered moments may scatter more than the phonons do.", "It's in PBEsol since we don't run r²SCAN's linear response on magnets.", "The remaining notes are on the crystal's structure and ground state.", "r²SCAN can give a metal moments that are too large, or that the real one lacks, and can choose the wrong order."], "caution": "Some of these results are doubtful; see the notes after them.", "structure": {"cell": {"a": 3.006, "b": 3.084, "c": 12.892}, "sites": [["Mo", "2a", 0, 0, 0], ["Mn", "4j", 0.5, 0, 0.1867], ["B", "4i", 0, 0, 0.4288], ["B", "4j", 0.5, 0, 0.3542]], "relaxed_in": "r²SCAN", "starting_structure": "a calculated one from the Materials Project"}, "values": {"resistivity_300K_microohm_cm": 13, "resistivity_by_axis_300K_microohm_cm": {"a": 12, "b": 11, "c": 18}, "current_weighted_mean_free_path_300K_nm": 15, "currents_spin_polarisation_towards_the_majority_percent": 33, "largest_size_of_that_polarisation_along_any_direction_percent": 46, "carriers_by_spin": {"majority": {"plasma_energy_eV": 2.6, "states_at_fermi_level_per_eV_per_atom": 0.09, "electron_phonon_coupling_lambda": 0.12, "transport_electron_phonon_coupling": 0.14}, "minority": {"plasma_energy_eV": 3.4, "states_at_fermi_level_per_eV_per_atom": 0.22, "electron_phonon_coupling_lambda": 0.46, "transport_electron_phonon_coupling": 0.49}}}, "ground_state": {"method": "r²SCAN", "program": "dft", "energy_above_hull_meV_per_atom": 12, "magnetic_order": "ferromagnetic"}, "notes_on_the_results": {"notes": ["The values aren't for the structure given, but for the one to which it relaxes again in PBEsol, where its volume is 2.8% smaller. The moments within its atoms' spheres are 30% below the ground state's, and its net moment is 3.37 μB per formula unit, against the ground state's 4.25.", "The current is shared between the spins by Ziman's formula, as if only phonons scattered, and no collision flipped a spin. Its polarisation is then +33% in the mean over directions, and runs from +19% to +46% with the direction.", "Any mean free path isn't scaled to the converged plasma energies, and its convergence wasn't checked. With an eighth of the points on the mesh for the Fermi surface, the resistivity differs by up to 3%. For any spin that carries much of the current, the full mesh's density of states is within 3% of the converged one. The phonons' own mesh wasn't refined. The phonons were calculated directly at none of the wavevectors that would double the primitive cell, so an instability there could be missed."]}, "run_times": {"this_property": ["PBEsol single point, 2 runs (7 atoms, spin-polarised): 9 s (144 k-points) and 11 s (1,600 k-points) on 4 vCPUs (Intel Xeon).", "PBEsol relaxation (7 atoms, 576 k-points, spin-polarised, 6 steps): 34 s on 4 vCPUs (Intel Xeon Platinum 8488C).", "PBEsol DFPT electron–phonon coupling with its ground state and Boltzmann resistivity (7 atoms, 675 k-points, 25-point q-mesh, 12,800-point fine k- and q-mesh, spin-polarised): 28 min on 60 vCPUs (AMD EPYC).", "Together these used 28 vCPU-hours."]}}